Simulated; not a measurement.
{"formula": "FeCoNi2", "space_group": "Cmmm", "property": "orbital make-up of the electronic states", "method": {"name": "r²SCAN, with Löwdin's projections of the states", "program": "our DFT code", "known_error": "In our tests on 61 crystals, our DFT code and VASP agreed within 0.05 eV on a centre and 1 point on a share nine times in ten, but another choice of orbitals often changes a share by 10 to 60% of itself, and typically moves a centre by 0.1 eV, or by 0.3 for an early metal's d and 0.7 for a metal's p."}, "notes": ["Our DFT code projects the states on free atoms' orbitals, made orthogonal by Löwdin's method, and our own script averages over energy, so counts and shares are approximate.", "A shell's centre is the mean energy of the middle 80% of its filled states, over all its element's atoms, and its marks are the means around their 10% and 90% points. Its count includes its share of the bonds, so a formally empty shell has one too.", "Energies are from the Fermi level, and states are counted down to −12 eV. A shell may have gaps between its marks, so its centre is a mean and needn't be a level. Weight in a distant band can pull a mark far out, and the centre too.", "Densities of states are of both spins, and are converged to about 5%, except beside narrow peaks and in dips. Those at the Fermi level are averaged over about 0.1 eV, so beside a steep edge they take in its tail.", "The rest of the states lies in shells that aren't named, such as most elements' outer s, or in no orbital, as between the atoms. Most metals' empty p shells aren't projected on, so their neighbours' counts and shares take in part of that weight.", "The remaining notes are on the crystal's structure and ground state.", "r²SCAN puts the magnetic metals Cr, Fe and Co too low in energy beside many of their compounds, so one that has been made can seem unstable, most of all where that element is among its competing phases.", "r²SCAN can give a metal moments that are too large, or that the real one lacks, and can choose the wrong order."], "caution": "The crystal's structure or ground state is in some doubt; see the notes after the results.", "structure": {"cell": {"a": 4.949, "b": 7.123, "c": 2.475}, "sites": [["Fe", "2a", 0, 0, 0], ["Co", "2b", 0.5, 0, 0], ["Ni", "4f", 0.25, 0.25, 0.5]], "relaxed_in": "r²SCAN", "starting_structure": "a calculated one from the Alexandria database"}, "values": {"filled_shells": {"Fe 3d": {"electrons_per_atom": 6.7, "centre_eV": -3.33, "lower_mark_eV": -5.3, "upper_mark_eV": -1.2}, "Co 3d": {"electrons_per_atom": 7.7, "centre_eV": -2.98, "lower_mark_eV": -5.0, "upper_mark_eV": -1.0}, "Ni 3d": {"electrons_per_atom": 8.8, "centre_eV": -2.46, "lower_mark_eV": -4.4, "upper_mark_eV": -1.1}}, "states_at_the_fermi_level_per_eV_per_atom": 0.65, "mean_states_per_eV_per_atom_in_ranges_from_the_fermi_level": {"−1.5 to 0 eV": 1.16, "−0.3 to 0 eV": 0.52, "0 to 0.3 eV": 0.64, "0 to 1.5 eV": 0.97}, "shares_at_the_fermi_level_percent": {"Co 3d": 36, "Ni 3d": 34, "Fe 3d": 15, "the rest": 15}, "states_at_the_fermi_level_per_eV_per_atom_of_its_element": {"Fe 3d": 0.4, "Co 3d": 0.93, "Ni 3d": 0.44}}, "ground_state": {"method": "r²SCAN", "program": "our DFT code", "energy_above_hull_meV_per_atom": 46, "magnetic_order": "ferromagnetic"}, "notes_on_the_results": {"notes": ["Within 1.5 eV of the Fermi level the density of states, per eV and atom and averaged over about 0.1 eV, is highest (3.13) at the lower end of that range. Within 1.5 eV of the Fermi level it is lowest (0.48) at −0.25 eV.", "The remaining notes are on the crystal's structure and ground state.", "Another structure of this formula, one from Alexandria in space group P4/mmm, lies 23 meV per atom below the crystal."]}, "run_times": {"this_property": ["Our DFT code, r²SCAN single point with density of states (4 atoms, 1,134 k-points, 6,656-point k-mesh for the density of states, spin-polarised): 45 s on 16 vCPUs (Intel Xeon)."]}}